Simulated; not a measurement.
{"property": "energy of a planar fault", "host": "BN", "host_structure": "zinc-blende", "fault": "intrinsic stacking fault on (1 1 1)", "condition": "−2% of biaxial strain", "series": ["The intrinsic stacking fault on (1 1 1) in zinc-blende BN, by biaxial strain"], "definition": "The energy is the excess over the perfect crystal, for each unit of the fault's area. The strain lies in the fault's plane, and the crystal is free along the normal.", "method": "r²SCAN, with plane waves and PAW, in a periodic cell of 46 atoms with no vacuum, and one fault in its 48 Å. The stacking defines the structure, so none was searched for. The atoms and the cell relaxed along the normal, keeping the threefold symmetry. The plane waves faded out smoothly about a cutoff of 510 eV, with Gaussian smearing of 0.01 eV, and energies are taken to zero width. It was relaxed on 11×11×1 k-points, and its energy is on 18×18×1. The DFT code's search for lower electronic states ran on each final structure, and included magnetic ones. HSE06, PBEsol and LDA repeated it as single points on r²SCAN's structures, at 480, 480 and 480 eV. The structures were scaled by 0.999 for PBEsol and 0.992 for LDA, which brings the pure host to that functional's own volume. HSE06 took the coarser mesh, and its energies add r²SCAN's change from that to the finer one. TASK gave band edges alone. There is no spin–orbit coupling, and no vibration or temperature. Neighbours are listed out to 1.91 Å, or to 1.22 times the nearest one's distance if that is more.", "known_errors": "Against measured intrinsic, I2 and single Shockley faults in 20 semiconductors, the median error was 10% (6 mJ/m²) in r²SCAN, 11% in HSE06, 18% in PBEsol and 29% in LDA. r²SCAN missed by a factor of 1.7 to 4.6 in ZnO, where it was low, and in GaN, InN, BeO, ZnS and ZnSe, where it was high. Other stackings' energies weren't checked. Cells half as long again moved 14 faults' energies by 1.2 mJ/m² (0.5%) on average, and at most by 9 (2.5%). The effect of strain or of carriers hasn't been checked against measurements.", "fault_energy_mJ_per_m2": {"r2SCAN": 152, "HSE06": 155, "PBEsol": 121, "LDA": 132}, "agreement": "The methods agree on the sign. They span 34, or 24% of their mean size.", "band_edges": {"about": "These are one-electron levels of the repeated cell, with no exciton. Each shift is from the perfect crystal's edge, aligned by the atoms' potentials midway between faults, and a narrowing over the gap means that the bands overlap. r²SCAN looked for the edges at the crystal's valleys and along lines of the plane's zone, and the other functionals took its best k-points, which are in the cell's first two reciprocal vectors. A share is a level's within 4 Å of a fault's middle, where 17% of the atoms lie. A level that the fault binds weakly or repels depends on the faults' spacing, and on the field that their steps of potential leave between them. A shift away from the gap comes from the repetition, and a lone fault has none. Against 12 measured falls of an exciton's energy at stacking faults, HSE06's narrowing had a median error of 23% (0.03 eV). It was within 15% for six of seven faults in 4H-SiC and 78% too large for the (4,1) fault, and 31 to 52% too small in GaN, ZnO and GaAs. Other boundaries' levels weren't checked. Cells half as long again moved five narrowings by 0.02 eV (14%) on average, and more than doubled 3C-SiC's, which is polar.", "HSE06": {"perfect_gap_eV": 5.782, "narrowing_eV": -0.005, "last_filled_level": {"shift_eV": 0.035, "share_near_a_fault": 0.54, "k_in_the_plane": [0.0, 0.0]}, "first_empty_level": {"shift_eV": 0.04, "share_near_a_fault": 0.02, "k_in_the_plane": [0.5, 0.5]}}, "r2SCAN": {"perfect_gap_eV": 4.979, "narrowing_eV": -0.006, "last_filled_level": {"shift_eV": 0.033, "share_near_a_fault": 0.54, "k_in_the_plane": [0.0, 0.0]}, "first_empty_level": {"shift_eV": 0.039, "share_near_a_fault": 0.02, "k_in_the_plane": [0.5, 0.5]}}, "TASK": {"perfect_gap_eV": 5.398, "narrowing_eV": -0.006, "last_filled_level": {"shift_eV": 0.035, "share_near_a_fault": 0.52, "k_in_the_plane": [0.0, 0.0]}, "first_empty_level": {"shift_eV": 0.041, "share_near_a_fault": 0.02, "k_in_the_plane": [0.5, 0.5]}}, "agreement_on_the_narrowing": "Every method is within 0.01 of zero."}, "rise_in_an_electron's_potential_energy_across_the_fault_towards_the_cation_face_eV": {"r2SCAN": 0.056, "HSE06": 0.061, "PBEsol": 0.053, "LDA": 0.046}, "at_the_fault_r2SCAN": {"energy_for_each_cell_of_the_plane_meV": 51.3, "area_of_that_cell_ang2": 5.42, "on_the_coarser_mesh_mJ_per_m2": 152, "expansion_along_the_normal_ang": 0.034, "layers_by_cubic_or_hexagonal_stacking": "ccccccccccchhcccccccccc", "nearest_inequivalent_atoms": [{"element": "N", "height_ang": -4.46, "stacking": "cubic", "neighbours_ang": "3 B at 1.536, 1 B at 1.566", "bader_charge_e": -2.28}, {"element": "B", "height_ang": -3.94, "stacking": "cubic", "neighbours_ang": "3 N at 1.536, 1 N at 1.566", "bader_charge_e": 2.28}, {"element": "N", "height_ang": -2.37, "stacking": "cubic", "neighbours_ang": "3 B at 1.538, 1 B at 1.566", "bader_charge_e": -2.28}, {"element": "B", "height_ang": -1.84, "stacking": "hexagonal", "neighbours_ang": "3 N at 1.538, 1 N at 1.578", "bader_charge_e": 2.27}, {"element": "N", "height_ang": -0.26, "stacking": "hexagonal", "neighbours_ang": "3 B at 1.539, 1 B at 1.578", "bader_charge_e": -2.27}, {"element": "B", "height_ang": 0.27, "stacking": "hexagonal", "neighbours_ang": "3 N at 1.539, 1 N at 1.577", "bader_charge_e": 2.27}, {"element": "N", "height_ang": 1.84, "stacking": "hexagonal", "neighbours_ang": "3 B at 1.537, 1 B at 1.577", "bader_charge_e": -2.27}, {"element": "B", "height_ang": 2.37, "stacking": "cubic", "neighbours_ang": "3 N at 1.537, 1 N at 1.565", "bader_charge_e": 2.28}, {"element": "N", "height_ang": 3.93, "stacking": "cubic", "neighbours_ang": "3 B at 1.537, 1 B at 1.565", "bader_charge_e": -2.28}, {"element": "B", "height_ang": 4.46, "stacking": "cubic", "neighbours_ang": "3 N at 1.537, 1 N at 1.566", "bader_charge_e": 2.28}]}, "perfect_crystal_r2SCAN": {"space_group": "F-43m (216)", "unstrained_cell_to_which_the_indices_refer": {"a_ang": 3.61, "b_ang": 3.61, "c_ang": 3.61, "alpha": 90.0, "beta": 90.0, "gamma": 90.0}, "bulk_modulus_at_fixed_shape_and_sites_GPa": 391, "unstrained_gap_eV": 5.0, "stress_xx_yy_zz_GPa_tension_positive": [-23.8, -23.8, 0.0], "atoms": [{"element": "N", "neighbours_ang": "3 B at 1.536, 1 B at 1.566", "bader_charge_e": -2.28}, {"element": "B", "neighbours_ang": "3 N at 1.536, 1 N at 1.566", "bader_charge_e": 2.28}]}, "structure_r2SCAN": {"space_group": "P3m1 (156)", "cell_ang": [[2.501, 0.0, 0.0], [1.251, 2.166, 0.0], [0.0, 0.0, 48.118]], "atoms_ang": ["B 0.000 0.000 -0.016", "N 0.000 0.000 1.550", "B 2.501 1.444 2.074", "N 2.501 1.444 3.640", "B 1.251 0.722 4.165", "N 1.251 0.722 5.731", "B 0.000 0.000 6.255", "N 0.000 0.000 7.822", "B 2.501 1.444 8.346", "N 2.501 1.444 9.912", "B 1.251 0.722 10.437", "N 1.251 0.722 12.003", "B 0.000 0.000 12.527", "N 0.000 0.000 14.094", "B 2.501 1.444 14.618", "N 2.501 1.444 16.184", "B 1.251 0.722 16.709", "N 1.251 0.722 18.275", "B 0.000 0.000 18.799", "N 0.000 0.000 20.366", "B 2.501 1.444 20.890", "N 2.501 1.444 22.456", "B 1.251 0.722 22.984", "N 1.251 0.722 24.561", "B 2.501 1.444 25.092", "N 2.501 1.444 26.669", "B 1.251 0.722 27.196", "N 1.251 0.722 28.761", "B 0.000 0.000 29.286", "N 0.000 0.000 30.852", "B 2.501 1.444 31.376", "N 2.501 1.444 32.943", "B 1.251 0.722 33.467", "N 1.251 0.722 35.033", "B 0.000 0.000 35.558", "N 0.000 0.000 37.124", "B 2.501 1.444 37.648", "N 2.501 1.444 39.215", "B 1.251 0.722 39.739", "N 1.251 0.722 41.305", "B 0.000 0.000 41.829", "N 0.000 0.000 43.396", "B 2.501 1.444 43.920", "N 2.501 1.444 45.486", "B 1.251 0.722 46.011", "N 1.251 0.722 47.577"]}, "run_times": ["r²SCAN relaxation of the perfect crystal, in the DFT code (2 atoms): 6 s on 8 vCPUs (AMD EPYC).", "r²SCAN relaxation of a fault, with single points of it and of the perfect crystal, in the DFT code (46 atoms): 183 s on 16 vCPUs (Intel Xeon).", "HSE06 single points on r²SCAN's structures, in the DFT code (46 atoms): 875 s on 16 vCPUs (AMD EPYC 9755).", "PBEsol search for the perfect crystal's volume, in the DFT code (2 atoms): 4 s on 8 vCPUs (AMD EPYC).", "PBEsol single points on r²SCAN's structures, in the DFT code (46 atoms): 42 s on 16 vCPUs (AMD EPYC).", "LDA search for the perfect crystal's volume, in the DFT code (2 atoms): 3 s on 8 vCPUs (AMD EPYC).", "LDA single points on r²SCAN's structures, in the DFT code (46 atoms): 141 s on 16 vCPUs (Intel Xeon).", "TASK single points on r²SCAN's structures, in the DFT code (46 atoms): 134 s on 16 vCPUs (Intel Xeon)."]}